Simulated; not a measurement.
{"formula": "Sr3YCr2O8", "space_group": "P1", "property": "band gap and magnetic moments under pressure", "method": {"name": "r²SCAN+U (U = 1 eV on Cr), from cells of slightly less and more volume with the shape and atoms relaxed, at 0 K", "program": "dft", "known_error": "In our tests of r²SCAN on nine mostly stiff crystals without moments, the gap's dE/d ln V was on average 1.0 eV from the measured one and its dE/dP 7 meV per GPa, though a soft crystal's error per GPa can be many times that, and those tests say nothing of a magnet's slopes."}, "notes": ["The remaining notes are on the crystal's structure and ground state.", "In our tests on oxides, the gap in r²SCAN with a U missed measured ones by 0.5 eV on average, and was about as often too wide as too narrow.", "r²SCAN+U can choose the wrong magnetic order, or give one to a crystal that really has none.", "With a U, an order of the d orbitals can distort a crystal far more than it really does."], "caution": "The crystal's structure or ground state is in some doubt; see the notes after the results.", "structure": {"cell": {"a": 5.42, "b": 5.421, "c": 6.686, "alpha": 66.14, "beta": 89.57, "gamma": 88.84}, "sites": [["Sr", "1a", 0, 0, 0], ["Sr", "1a", 0.0037, 0.7144, 0.5752], ["Sr", "1a", 0.5031, 0.5035, 0.9953], ["Y", "1a", 0.476, 0.1929, 0.5604], ["Cr", "1a", 0.5024, 0.858, 0.285], ["Cr", "1a", 0.9996, 0.3604, 0.2843], ["O", "1a", 0.0506, 0.1868, 0.6073], ["O", "1a", 0.2512, 0.1206, 0.2735], ["O", "1a", 0.2572, 0.5997, 0.2906], ["O", "1a", 0.4859, 0.7374, 0.6054], ["O", "1a", 0.5169, 0.0322, 0.93], ["O", "1a", 0.7458, 0.5758, 0.3173], ["O", "1a", 0.7468, 0.1077, 0.3], ["O", "1a", 0.9875, 0.5191, 0.976]], "relaxed_in": "r²SCAN+U (U = 1 eV on Cr)", "starting_structure": "a guess, made by putting other elements into a known structure and scaling its cell"}, "values": {"gap_slope_with_pressure_meV_per_GPa": -18.3, "gap_slope_with_log_volume_eV": 2.54, "least_direct_gap_slope_with_log_volume_eV": 1.35, "log_moment_slope_with_log_volume": 0.26, "hydrostatic_bulk_modulus_GPa": 139}, "ground_state": {"method": "r²SCAN+U", "program": "dft", "energy_above_hull_meV_per_atom": 15, "band_gap_eV": 0.37, "magnetic_order": "antiferromagnetic", "kind_of_order_is_decided_in_this_method": false}, "notes_on_the_results": {"notes": ["With 1% less and more volume (steps of 0.01 in ln V), and the shape and atoms relaxed, in the same magnetic order, the pressure changes by +1.42 and −1.36 GPa, which is a bulk modulus of 139 GPa. Each 1% of volume changes a by 0.36%, b by 0.38% and c by 0.28%, and the angles too.", "The r²SCAN+U gap changes by −26 meV when squeezed and by +25 meV when stretched, so dE/d ln V is 2.54 eV and dE/dP is −18.3 meV per GPa.", "The least direct gap changes by −13 meV when squeezed and by +14 meV when stretched, so its dE/d ln V is 1.35 eV and its dE/dP is −9.7 meV per GPa.", "The integral of the spin density's size, which is 0.38 μB per atom, changes by −0.26% when squeezed and by +0.26% when stretched, so d ln m/d ln V is 0.26.", "The remaining notes are on the crystal's structure and ground state.", "The crystal's relaxation began in space group Amm2 with 14 atoms in the primitive cell, and didn't keep that symmetry.", "The magnetic order is undecided, since the lowest states are too close to rank with confidence.", "The gap depends on the order: in r²SCAN+U and on the same k-points, another state, with a net moment of 1.0 μB per formula unit, has a gap that is 0.07 eV wider."]}, "run_times": {"this_property": ["r²SCAN+U relaxation in a fixed cell, 9 runs (28 atoms, 120 k-points, spin-polarised): from 65 s (1 step) to 5.7 min (6 steps) on 16 vCPUs (AMD EPYC), summing to 38 min.", "r²SCAN+U single point with band energies, 3 runs (28 atoms, 120 k-points, bands at 80 k-points, spin-polarised): 1.7 to 2.1 min each on 16 vCPUs (AMD EPYC), summing to 5.7 min.", "Together these used 12 vCPU-hours."]}}